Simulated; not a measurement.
{"formula": "CsLu2Cu3Se5", "space_group": "Cmcm", "property": "refractive index and optical absorption", "method": {"name": "r²SCAN by independent particles, moved to HSE06's gap, without excitons, local fields, phonons or spin–orbit coupling", "program": "dft", "known_error": "In our tests on 54 crystals with direct gaps over 1.2 eV, it missed the refractive index measured below the gap by 3% on average, while Abbe numbers were about a quarter too high, and absorption near the edge was often only half the measured."}, "notes": ["The onsets share the error of HSE06's gap. In our tests on 80 compounds of Cu or Ag, HSE06 missed the measured gap by 0.35 eV on average, and was usually too narrow.", "Coordinates of k are in the reciprocal axes of the conventional cell.", "The remaining notes are on the crystal's structure and ground state.", "r²SCAN puts Cu's and Ag's filled d levels too high, so such a compound's gap is typically 0.6 to 1.1 eV too narrow, and can close."], "caution": "Some of these results are doubtful; see the notes after them.", "structure": {"cell": {"a": 4.068, "b": 14.576, "c": 17.123}, "sites": [["Cs", "4c", 0, 0.0608, 0.25], ["Lu", "8f", 0, 0.1936, 0.5922], ["Cu", "4c", 0, 0.3447, 0.25], ["Cu", "8f", 0, 0.4195, 0.5328], ["Se", "4c", 0, 0.762, 0.25], ["Se", "8f", 0, 0.1694, 0.0686], ["Se", "8f", 0, 0.4357, 0.1124]], "relaxed_in": "r²SCAN", "starting_structure": "a measured one from the Crystallography Open Database"}, "values": {"refractive_index_at_long_wavelengths": 2.7, "electronic_permittivity": 7.28, "refractive_index_at_589_nm": 3.0, "refractive_index_at_589_nm_by_polarisation": {"along a": 2.94, "along b": 2.95, "along c": 3.12}, "birefringence_at_long_wavelengths": 0.116, "birefringence_at_589_nm": 0.178, "abbe_number": null, "onset_of_direct_absorption_at_1_per_μm_eV": 2.44, "onset_above_band_gap_eV": 0.29, "onset_of_direct_absorption_at_10_per_μm_eV": 2.89, "direct_absorption_at_589_nm_per_μm": 0, "efficiency_of_an_ideal_solar_cell_0.5_μm_thick_by_direct_absorption_percent": 12.2}, "ground_state": {"method": "r²SCAN", "program": "dft", "energy_above_hull_meV_per_atom": 14, "magnetic_order": "none"}, "notes_on_the_results": {"notes": ["Every transition is moved up by 0.65 eV, which makes the least direct gap 2.29 eV, as in HSE06. The band gap in HSE06 is 2.16 eV, and without phonons nothing is absorbed between the two.", "The transition across r²SCAN's least direct gap, at the zone-boundary point k = (0, 1, 0), is weak: its Kane energy 2|p|²/m is 0.21 eV, as a mean over polarisations (0.00 along a, 0.63 along b and 0.00 along c). That is summed over the 2 transitions within about 0.03 eV of the lowest. The first transition at that point whose mean Kane energy is 1 eV or more lies 0.91 eV higher.", "Some polarisation reaches 1 per μm at 2.41 eV, and at 2.55 eV all of them do, a spread of 0.14 eV. By axis, it is first reached at 2.43 eV along a, 2.41 eV along b and 2.55 eV along c.", "Up to 9 eV, the mean ε₂, smoothed by 0.1 eV, has peaks of 8.9 at 3.5 eV and 7.8 at 6.6 eV.", "The mean index rises by 0.3831 from 656 to 486 nm, for an Abbe number of 5.2, which doesn't count, since the crystal absorbs at or near those wavelengths.", "Sunlight (AM1.5G) offers 11.4 mA/cm² above the band gap of 2.16 eV, of which a film 500 nm thick on a mirror, with no reflection at its front, absorbs 7.2 by direct transitions. With only the radiative loss of a perfect absorber with that gap, a film's efficiency would be 12.2%.", "Spin–orbit coupling, which is left out, narrows the band gap by 0.05 eV, and may move the onsets by as much."]}, "run_times": {"this_property": ["HSE06 single point with band energies (22 atoms, 20 k-points, bands at 4 k-points): 47 s on 16 vCPUs (AMD EPYC).", "r²SCAN single point with independent-particle optics (22 atoms, 48 k-points, 24-point k-mesh for the optics, 310 bands, k·p interpolation between the k-points): 3.3 min on 4 vCPUs (AMD EPYC).", "r²SCAN single point with independent-particle optics (22 atoms, 48 k-points, 1 k-point for the optics, 57 empty bands): 1.7 min on 4 vCPUs (AMD EPYC).", "Together these used 33 vCPU-minutes."]}}